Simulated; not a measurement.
{"formula": "Y12Co6Sb", "space_group": "Im-3", "property": "magnetic ground state among collinear orders", "method": {"name": "r²SCAN", "program": "dft", "known_error": "On metals of V to Ni other than oxides and halides in our tests, it told rightly whether a magnet has a net moment or is an antiferromagnet in 82 of 96, made strong magnets' net moments 14% too large on average, and gave moments to 13 of 22 that have no magnetic order. Its competing phases and elements may have used any of our builds. Put on one zero, their energies agreed within 0.13 meV per atom in nine of ten, but about one magnetic run in fifty ended in another state."}, "notes": ["The moments are spins alone, and a site's is that within a sphere whose radius is about 0.4 of its atom's shortest bond.", "The values with spin–orbit coupling rest on a further run, with no atom moved and the spins started along c. All the others leave it out.", "The polarisation is averaged over about 0.1 eV.", "Moments that are too large can reverse the polarisation's sign, as they do in iron.", "r²SCAN puts the magnetic metals Cr, Fe and Co too low in energy beside many of their compounds, so one that has been made can seem unstable, most of all where that element is among its competing phases.", "In our tests r²SCAN made most magnetic metals' net moments too large, a few by over half. A weak moment can be several times too large, and even a large one may not be real."], "caution": "Some of these results are doubtful; see the notes after them.", "structure": {"cell": {"a": 9.729}, "sites": [["Y", "24g", 0, 0.1946, 0.3036], ["Co", "12e", 0.1109, 0, 0.5], ["Sb", "2a", 0, 0, 0]], "relaxed_in": "r²SCAN", "starting_structure": "a calculated one from the Alexandria database"}, "values": {"magnetic_order": "ferrimagnetic", "kind_of_order_is_decided_in_this_method": true, "net_moment_μB_per_formula_unit": 1.12, "magnetisation_T": 0.028, "site_moments_μB": {"Y": -0.12, "Co": 0.96}, "spin_polarisation_at_fermi_level_percent": 62, "with_spin_orbit": {"sizes_of_spin_moments_μB": {"Co": 0.95}, "net_spin_moment_μB_per_formula_unit": 1.14}, "without_it_on_the_same_k_points": {"sizes_of_spin_moments_μB": {"Co": 0.96}, "net_spin_moment_μB_per_formula_unit": 1.14}, "list_of_orders": [{"order": "parallel spins on Co", "energy_meV_per_magnetic_atom": 0}, {"order": "spins opposed in 1/3 of the Co–Co pairs at 3.94 Å", "energy_meV_per_magnetic_atom": 10.4}, {"order": "spins opposed in 2/3 of the Co–Co pairs at 3.94 Å", "energy_meV_per_magnetic_atom": 20}, {"order": "spins opposed in all of the Co–Co pairs at 3.94 Å (0.8 μB on Co)", "energy_meV_per_magnetic_atom": 22}]}, "ground_state": {"method": "r²SCAN", "program": "dft", "energy_above_hull_meV_per_atom": 16}, "notes_on_the_results": {"notes": ["By their coarse meshes of k-points, the list's energies can be several meV off.", "The sites' moments are largely cancelled by an opposed spin that is spread over the other atoms and between them.", "This is the lowest state found from seven collinear starts. The list's distances and energies, per Co, are from rougher runs with fewer k-points, on the structure relaxed from parallel spins. With the two compared states relaxed and with the full k-points, the best other state whose large spins aren't parallel lies 8.3 meV per Co higher. The list leaves out the state without moments, which lies at +36."]}}